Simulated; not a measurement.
{"what": "Modifying a surface, as before an etch: added HF, on bare Si(111), with adatoms and rest atoms (2×2)", "coverage": "3 HF molecules in the cell, which is 2.0 per nm², or 1/4 for each (1×1) cell of the unreconstructed face", "series": "The coverage changes, through 1, 3, 6, 9 and 12 in the cell.", "method": "Plane-wave PAW DFT in our DFT code, with a smooth cutoff centred on 570 eV, a Γ-centred 3×3 mesh, a dipole correction, and Gaussian smearing of 0.02 eV, extrapolated to zero. Slabs and gases were relaxed in r²SCAN+rVV10. RPBE, rev-vdW-DF2 and HSE06 are single points on the r²SCAN+rVV10 structures and lattice, and of those only rev-vdW-DF2 has dispersion. The cell keeps the untreated lattice, so a modified layer can be strained. Energies have no zero-point, thermal or spin–orbit terms, and none is a barrier. Each slab's energy had a search for lower electronic states, spin-polarised ones included (a lighter one in HSE06). Each gas is the lowest of a few shapes, in each functional's own lowest spin, which needn't be the measured ground state.", "starting_surface": "H₁₂Si₇₅, over 153.5 Å². The slab was cut from the bulk crystal, with 3 bilayers, adatoms on T4 sites and an H-capped back. The lowest bilayer and its H are held. The (2×2) pattern is a model of the real face's larger 7×7 reconstruction.", "search": "Basin hopping with short anneals, on the learned potentials PET-MAD-XS and PET-MAD-S (1.6), which have no spin, tried 6,496 structures, with the added atoms on the surface, in its bonds and beneath it. From the lowest, 200 more were tried on another learned potential. The lowest structures at a neighbouring coverage (after a further search) and with other added elements were also tried here, first on a learned potential. The structure shown was missed by this coverage's own search, and found by a further search from a neighbouring coverage's lowest. The surface's own atoms could move, but none was added or lost. A structure didn't count if a molecule had come off (but for a hydride that hydrogen bonds hold), if two like added atoms had bonded, if one lay among the held atoms, or if it stood over 6 Å above the starting top. DFT calculated 22 of them and relaxed 5, with PET-MAD-S choosing the optimiser's steps. The lowest in this cell needn't be the real surface's form, nor one that it can reach.", "known_errors": "This kind's check against measurements passed for structures, and missed for energies and levels. In r²SCAN+rVV10, 25 bond lengths of adatoms on metals, Si and Ge were off by a mean 1.3% (0.03 Å), and the commonest site was right in all 30 layers, though for I on Ni(100) the lowest structure was a rebuilt one, and not the measured overlayer. It overbound H, O, Cl and I on metals by a mean 12% of the bond to the free atom (0.41 eV in 14 cases, against a mark of 8%), and by 28% in the four with a halogen. On those 14, rev-vdW-DF2 erred by 12% and RPBE by 5%. They take the lowest calculated coverage, which can be below the measured one. In r²SCAN+rVV10, eight changes of a work function, ionisation energy or electron affinity were off by a mean 38% (0.51 eV, against a mark of 25%), and 11 of 12 measured signs were right. The largest error was 87% (2.6 eV), for O on diamond, where the search found a rebuilt layer that the real surface needn't have. No binding energy was checked on a semiconductor. Against nine measured enthalpies of reactions among main-group gases, the bare electronic energies were off by a mean 2% (0.16 eV) in r²SCAN+rVV10, 8% in RPBE, 5% in rev-vdW-DF2 and 2% in HSE06. Against four of tungsten's fluorides, which also lack spin–orbit coupling, r²SCAN+rVV10 overbound by a mean 7% (0.9 eV). Removal energies haven't been checked against measurements, and aren't etch rates. They can jump by several eV between coverages, with how well the hole heals. Of about 1,600 whose remaining atoms another calculation also reached, a fifth were over 10% lower with the rest in its lowest known form. RPBE's removal energies can be far below the others'. In one test each on Si, TiN and HfO₂, relaxing the slabs in RPBE at its own volume raised them by 1, 5 and 19% (up to 0.65 eV), which closed under a fifth of that difference. A second search, twice as hard and from another seed, ended over 0.05 eV a cell above or below the first in 3 of 78 plain overlayers, and in 33 of 76 rebuilt layers. Those 33 differed by a median 3% of the mean reaction energy (0.04 eV), and four by over 10%. On the same structures and one k-point, VASP differed from our DFT code by a mean 0.7% in both 173 reaction energies (0.01 eV) and 100 removal energies (0.03 eV). Lower structures can still have been missed. A rebuilt layer's shift of levels depends on the structure that its search ended in, which all the methods share. In 76 such layers a second search moved it by a mean 22% (0.24 eV) in r²SCAN+rVV10, and by up to 2 eV, with a change of sign. It moved 78 plain overlayers' shifts by a mean 4%, and seven of those by 0.05 to 0.5 eV.", "lowest_structure_in_r²SCAN+rVV10": "Back bonds broken in the cell: 6. Added atoms that lie beneath a neighbour: 0. Atoms other than H, N, O, S and halogens that lie over 1.2 Å from the starting places that they best match: 2 Si (up to 3.8 Å). Still whole: 0 of the 3 HF. New bonds among the surface's own atoms: 4 Si–Si.", "reaction_energies_eV (negative is downhill)": [{"reaction": "HF(g) → HF(surface, split or whole)", "mean_from_the_starting_surface": {"r²SCAN+rVV10": -3.22, "RPBE": -2.72, "rev-vdW-DF2": -2.9, "HSE06": -3.19}, "methods_on_its_sign": "they agree", "mean_from_1_to_3_in_the_cell": {"r²SCAN+rVV10": -3.22, "RPBE": -2.77, "rev-vdW-DF2": -2.94, "HSE06": -3.21}}], "taking_off_an_atom": {"about": "The energy to take one atom of the surface into the gas, alone or with ligands from within 5 Å. PET-MAD-S ranked up to 12 unlike atoms that have enough within that reach, mostly with only their own and the nearest others, and DFT relaxed what the easiest of those left behind. That had no further search, so each value is an upper bound on its reaction's energy in this cell. A lone atom was taken from a modified site. Bonds and moves are net changes, since a like atom can drop into the hole. Only these products were tried.", "from_this_surface": [{"leaves_as": "SiF(g)", "its_unpaired_electrons_in_r²SCAN+rVV10": 1, "energy_eV": {"r²SCAN+rVV10": 4.72, "RPBE": 4.32, "rev-vdW-DF2": 4.63, "HSE06": 4.62}, "methods_on_the_sign": "they agree", "bonds_cut": {"Si–Si": 3}, "its_ligands": "It had 1 of its 1 ligand already.", "atoms_tried": 4, "largest_move_of_the_rest_Å": 0.48}], "from_the_starting_surface": [{"leaves_as": "Si(g)", "its_unpaired_electrons_in_r²SCAN+rVV10": 2, "energy_eV": {"r²SCAN+rVV10": 5.23, "RPBE": 4.85, "rev-vdW-DF2": 5.2, "HSE06": 5.11}, "methods_on_the_sign": "they agree", "bonds_cut": {"Si–Si": 4}, "atoms_tried": 5, "largest_move_of_the_rest_Å": 0.53}]}, "the_modified_layer": {"about": "All in r²SCAN+rVV10, as means over each group. For the surface's own atoms, two numbers are the values before and after the modification. Bonds are judged by distance. A back bond joins two of the starting surface's atoms, other than H and terminal groups, and counts as broken once it's 25% longer or another atom has gone into it. ICOHP (more negative for a stronger covalent bond, and not a bond energy) and the bond order ICOBI come from our DFT code's own, still provisional projection, and compare only between bonds of the same elements. Bader's charges are left out where their basins are in doubt. Löwdin's depend on the projection, and show only trends.", "added_atoms": [{"atoms": "3 F, bonded to 1 Si", "height_over_those_Å": 1.6, "Bader_charge_e": -0.88, "Löwdin_charge_e": -0.46, "F–Si": {"length_Å": 1.599, "ICOHP_eV": -7.92, "ICOBI": 0.64}}, {"atoms": "3 H, bonded to 1 Si", "height_over_those_Å": 1.49, "Bader_charge_e": -0.66, "Löwdin_charge_e": -0.04, "H–Si": {"length_Å": 1.495, "ICOHP_eV": -5.96, "ICOBI": 0.94}}], "lowest_and_highest_added_atom_over_the_starting_top_Å": [0.39, 1.83], "mean_distance_to_the_nearest_like_added_atom_Å": {"F": 6.66, "H": 3.73}, "the_surface's_atoms": [{"atoms": "3 Si, bonded to 1 F of the added atoms", "rise_Å": 0.23, "Bader_charge_e": [0.13, 0.93], "change_of_Löwdin_charge_e": 0.59, "back_bonds_an_atom": {"before": 4.0, "kept": 2.0, "broken": 2.0, "new": {"Si": 1.3}}, "kept_back_bonds": {"to": "Si", "length_Å": [2.458, 2.463], "ICOHP_eV": [-4.07, -4.17], "ICOBI": [0.785, 0.742]}}, {"atoms": "3 Si, bonded to 1 H of the added atoms", "rise_Å": -0.02, "Bader_charge_e": [0.03, 0.71], "change_of_Löwdin_charge_e": 0.17, "back_bonds_an_atom": {"before": 3.7, "kept": 3.0, "broken": 0.7}, "kept_back_bonds": {"to": "Si", "length_Å": [2.384, 2.371], "ICOHP_eV": [-5.18, -5.45], "ICOBI": [0.904, 0.935]}}], "broken_back_bonds_in_the_cell": 6}, "levels_eV": {"about": "The edges are the highest filled and lowest empty levels on the mesh, from the vacuum over the top face. The whole slab's are often states of its untreated back, so the upper half's take only levels with a third or more of their weight above about the starting slab's middle, and can jump by 1 eV or more as a level crosses that share. They are a thin slab's, which may be surface states, and aren't the bulk's ionisation energy or electron affinity.", "edges": {"r²SCAN+rVV10": {"before": {"whole_slab": [-5.07, -4.35], "upper_half": [-5.07, -4.35]}, "after": {"whole_slab": [-5.44, -4.23], "upper_half": [-5.44, -4.23]}}, "HSE06": {"before": {"whole_slab": [-5.21, -4.15], "upper_half": [-5.21, -4.15]}, "after": {"whole_slab": [-5.69, -4.08], "upper_half": [-5.69, -4.08]}}}, "rise_of_the_vacuum_level_over_the_held_atoms'_potential": {"r²SCAN+rVV10": 0.24, "RPBE": 0.27, "rev-vdW-DF2": 0.3, "HSE06": 0.34}}, "other_structures": {"others_that_r²SCAN+rVV10_relaxed_to_within_0.01_to_0.2_eV_a_cell": 0, "some_with_other_sites_or_bonds (which needn't be the next lowest)": [{"r²SCAN+rVV10_energy_above_this_one_eV_a_cell": 0.47, "added_atoms": "3 F bonded to 1 Si; 3 H bonded to 1 Si. Broken bonds of the surface's own: 0."}, {"r²SCAN+rVV10_energy_above_this_one_eV_a_cell": 1.02, "added_atoms": "3 F bonded to 1 Si; 3 H bonded to 1 Si. Broken bonds of the surface's own: 3. New ones: 1."}]}, "structure": {"about": "Relaxed in r²SCAN+rVV10, in Cartesian Å, and without its 60 deepest atoms.", "cell": [[13.315, 0.0, 0.0], [-6.657, 11.531, 0.0], [0.0, 0.0, 29.0]], "added": ["F 1.09 1.92 13.56", "F 4.45 7.67 13.56", "F -2.21 7.71 13.56", "H 5.61 1.92 12.12", "H 8.85 0.06 12.12", "H 8.85 3.79 12.11"], "others": ["Si 4.45 7.67 11.96", "Si -2.21 7.71 11.96", "Si 1.09 1.92 11.96", "Si 5.55 1.92 10.62", "Si 8.88 0.00 10.62", "Si 8.88 3.84 10.62", "Si -4.19 7.73 10.56", "Si 2.06 3.65 10.56", "Si 5.46 9.38 10.56", "Si -1.20 6.00 10.56", "Si 2.46 7.65 10.56", "Si 2.06 0.19 10.56", "Si -0.90 1.92 10.56", "Si 5.45 5.94 10.56", "Si -1.21 9.43 10.56", "Si 1.11 5.77 9.98", "Si -5.55 9.61 9.98", "Si -2.29 11.51 9.93", "Si 1.13 9.54 9.93", "Si 7.79 5.84 9.93", "Si -2.17 3.90 9.93", "Si 4.37 3.86 9.93", "Si 4.49 11.48 9.93", "Si 7.77 1.92 9.81", "Si 1.09 1.92 9.32", "Si 4.45 7.67 9.32", "Si -2.21 7.71 9.32"]}, "run_times": ["r²SCAN+rVV10 relaxation of the starting surface in our DFT code, with other functionals' single points (87 atoms): 509 s on 16 vCPUs (AMD EPYC).", "r²SCAN+rVV10 relaxations of a gas in our DFT code, with other functionals' single points, 3 runs (1 to 2 atoms): 470 to 1,851 s each on 8 vCPUs (AMD EPYC).", "r²SCAN+rVV10 relaxations with the treatment undone, in our DFT code (87 atoms): 391 s on 16 vCPUs (AMD EPYC 9755).", "r²SCAN+rVV10 relaxations of the surfaces that products leave behind, in our DFT code, with other functionals' single points, 2 runs (86 to 91 atoms): 1,273 to 3,485 s each on 16 vCPUs (AMD EPYC, AMD EPYC 9755).", "HSE06 single points in our DFT code, from r²SCAN+rVV10's states, 2 runs (87 to 93 atoms): 68 to 79 s each on one H100.", "basin hopping on the learned potentials PET-MAD-XS and PET-MAD-S (1.6), 3 runs (93 atoms): 861 to 1,076 s each on 16 vCPUs (AMD EPYC, Intel Xeon).", "random changes to structures, with no calculation: 7 s on 4 vCPUs (AMD EPYC).", "relaxations with a learned potential, and not DFT, 5 runs (93 atoms): 1 to 23 s each on one shared H100.", "r²SCAN+rVV10 relaxations of a coverage's candidates in our DFT code, with other functionals' single points, 2 runs (93 atoms): 1,037 to 3,832 s each on 16 vCPUs (AMD EPYC, AMD EPYC 9755).", "a look for atoms to remove, on the learned potential PET-MAD-S (1.6): 58 s on 16 vCPUs (Intel Xeon)."]}